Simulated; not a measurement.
{"formula": "YRhSn", "space_group": "Pnma", "property": "relaxed structure and formation energy", "method": {"name": "r²SCAN", "program": "dft", "known_error": "On alloys and other crystals with few anions or none in our tests, it missed measured formation enthalpies by 0.05 eV per atom and volumes by 1.5% on average. Its competing phases and elements may have used any of our builds. Put on one zero, their energies agreed within 0.13 meV per atom in nine of ten, but about one magnetic run in fifty ended in another state."}, "notes": ["DFT took every step of the relaxation. No distortion of lower symmetry was looked for, except any that an order of spins or orbitals brings, so the crystal may be unstable against one.", "The values with spin–orbit coupling rest on a further run, with no atom moved. All the others leave it out.", "The hull is built from a list of measured and predicted phases of these elements, in the same method. Most of those were relaxed by a learned potential and then loosely by DFT, which in a few left the potential's cell as it was.", "In our tests the cohesive energies of 22 transition metals missed by 0.4 eV per atom on average, and a compound carries its elements' errors in proportion.", "The states at the Fermi level are averaged over about 0.1 eV.", "The formation energy is relative to hcp Y (ferromagnetic in r²SCAN, unlike the real metal; the moments lower that metal by about 40 meV per Y atom), fcc Rh and grey Sn.", "r²SCAN puts grey tin, the reference for Sn, about 0.1 eV per atom too far below white tin, the metal (against the real difference in Mehl et al., arXiv:2010.07168). So a metal's formation energy can be about 0.1 eV too high for each Sn atom, as our fit to measured intermetallics also finds, with a wide scatter. That changes its energy above the hull only where elemental Sn is a competing phase."], "caution": "Some of these results are doubtful; see the notes after them.", "structure": {"cell": {"a": 7.241, "b": 4.625, "c": 7.69}, "sites": [["Y", "4c", 0.0122, 0.25, 0.2034], ["Rh", "4c", 0.3377, 0.25, 0.9336], ["Sn", "4c", 0.2085, 0.25, 0.6028]], "relaxed_in": "r²SCAN", "before_relaxation": {"source": "a calculated one from the Open Quantum Materials Database", "space_group": "Pnma", "cell": {"a": 7.238, "b": 4.643, "c": 7.764}, "sites": [["Y", "4c", 0.0103, 0.25, 0.2039], ["Rh", "4c", 0.3368, 0.25, 0.9331], ["Sn", "4c", 0.2111, 0.25, 0.6023]]}}, "values": {"formation_energy_eV_per_atom": -0.928, "energy_above_hull_meV_per_atom": 23, "cohesive_energy_eV_per_atom": 5.2, "band_gap_eV": 0.0, "states_at_fermi_level_per_eV_per_atom": 0.52, "unenhanced_sommerfeld_coefficient_mJ_per_K2_per_mol_of_atoms": 1.23, "density_g_per_cm3": 8.01, "volume_Å3_per_atom": 21.46, "magnetic_order": "none", "formation_energy_with_spin_orbit_eV_per_atom": -0.928, "band_gap_with_spin_orbit_eV": 0.0, "states_at_fermi_level_with_spin_orbit_per_eV_per_atom": 0.52, "dimensions_of_bonding": 3, "is_polar": false, "nearest_neighbours_Å": {"Rh–Sn": 2.67, "Y–Rh": 3.06}, "neighbours": {"Y": "6 Rh (4 at 3.06 to 3.14 and 2 at 3.59 Å), 6 Sn at 3.17 to 3.38 Å and 4 Y (2 at 3.69 and 2 at 3.89 Å)", "Rh": "4 Sn (2 at 2.67, 1 at 2.70 and 1 at 2.71 Å), 6 Y (4 at 3.06 to 3.14 and 2 at 3.59 Å) and 2 Rh at 3.45 Å", "Sn": "4 Rh (2 at 2.67, 1 at 2.70 and 1 at 2.71 Å) and 6 Y at 3.17 to 3.38 Å"}, "lowest_mixture_of_other_formulas": [{"formula": "Y3Rh2Sn3", "space_group": "Cmcm", "share_of_atoms": 0.471, "formation_energy_eV_per_atom": -0.922, "structure_is_by_analogy": true}, {"formula": "Y4Rh7Sn6", "space_group": "Im-3m", "share_of_atoms": 0.333, "formation_energy_eV_per_atom": -0.865, "structure_is_by_analogy": true}, {"formula": "Y2Rh2Sn", "space_group": "C2/c", "share_of_atoms": 0.196, "formation_energy_eV_per_atom": -0.909, "structure_is_from": "Alexandria"}], "energy_above_that_mixture_meV_per_atom": -28, "lower_form_from_a_second_start": {"space_group": "Pnma", "cell": {"a": 7.01, "b": 4.578, "c": 7.913}, "sites": [["Y", "4c", 0.0228, 0.25, 0.1897], ["Rh", "4c", 0.2723, 0.25, 0.9001], ["Sn", "4c", 0.1668, 0.25, 0.5747]]}}, "notes_on_the_results": {"notes": ["Started from a learned potential's guess instead, DFT relaxes the crystal into another form, with space group Pnma and 21.16 Å³ per atom, which is 19 meV per atom lower.", "Neighbours in that form: Y has 5 Rh (1 at 2.88 and 4 at 3.17 Å), 6 Sn at 3.21 to 3.29 Å and 2 Y at 3.63 Å. Rh has 4 Sn (1 at 2.68, 2 at 2.71 and 1 at 2.77 Å) and 5 Y (1 at 2.88 and 4 at 3.17 Å). Sn has 4 Rh (1 at 2.68, 2 at 2.71 and 1 at 2.77 Å) and 6 Y at 3.21 to 3.29 Å. The shortest Sn–Sn distance is 3.48 Å.", "The other values and the later notes are of the crystal, and not of that form.", "The crystal lies 23 meV per atom above another structure of this formula, one from the Materials Project in space group P-62m. That structure has a formation energy of −0.951 eV per atom and 20.9 Å³ per atom, and is listed with 9 atoms in its primitive cell. On its own mesh of k-points, that structure's gap is zero in r²SCAN. The Materials Project or the COD lists a sample in that space group.", "No lower state came from starting with parallel or opposed spins."]}, "run_times": {"relaxation_and_ground_state": ["The learned potential PET-MAD, first guess at the structure, which DFT may not use (12 atoms): 19 s on 4 vCPUs (AMD EPYC).", "r²SCAN single point, 15 runs (12 atoms): from 11 s (144 k-points, light settings) to 41 s (144 k-points, spin-polarised, light settings) on 4 vCPUs, summing to 5.9 min.", "r²SCAN single point, 8 runs: from 8 s (12 atoms, 144 k-points, spin-polarised, light settings) to 24 s (24 atoms, 64 k-points, spin-polarised, light settings) on 16 vCPUs, summing to 2.0 min.", "r²SCAN relaxation, 2 runs (12 atoms, 144 k-points, 6 steps): 12 to 15 s each on 16 vCPUs (AMD EPYC).", "r²SCAN relaxation (12 atoms, 60 k-points, 4 steps): 14 s on 4 vCPUs (AMD EPYC).", "r²SCAN single point with band energies (12 atoms, 200 k-points, bands at 176 k-points): 13 s on 16 vCPUs (AMD EPYC).", "r²SCAN single point with density of states (12 atoms, 64 k-points, 512-point k-mesh for the density of states): 16 s on 16 vCPUs (AMD EPYC).", "r²SCAN+SOC single point with density of states (12 atoms, 64 k-points, 512-point k-mesh for the density of states): 29 s on 16 vCPUs (AMD EPYC).", "Together these used 80 vCPU-minutes."]}}